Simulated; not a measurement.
{"formula": "HoIn3", "space_group": "Pm-3m", "property": "surface energy and work function", "of": {"face": "(1 1 0)", "termination": "half a plane of In, with HoIn at 1.62 Å beneath it as cut"}, "method": {"name": "r²SCAN on a slab", "program": "our DFT code", "known_error": "In our r²SCAN tests, work functions were 0.2 eV too low on average and up to 0.7 (37 faces of 16 crystals), and five elements' mean surface energies within 21% of measurement; compounds' are untested."}, "notes": ["The surface stress is rough: in our test on one face of a metal, it went from 0.8 to 1.9 N/m with the mesh and the thickness.", "The cut leaves half of one plane on each side, and a face that ends in a whole plane can have very different values.", "The cut breaks 20.1 Ho–In (3.24 Å) and 20.1 In–In (3.24 Å) bonds per nm², for the two new faces together.", "The slab is bare and stoichiometric. A learned potential (PET-OMat) chose its cut and starting positions, from which r²SCAN relaxed it. A reconstruction may have been missed, and no other thickness was tried.", "The remaining notes are on the crystal's structure and ground state.", "Ho is calculated as trivalent, with its 4f electrons held in the core, so their moment and levels are left out. Its PAW file is pslibrary's, regenerated with an added f projector that was set by agreement with VASP."], "caution": "The crystal's structure or ground state is in some doubt; see the notes after the results.", "values": {"surface_energy_J_per_m2": 0.87, "work_function_eV": 3.96, "tensile_surface_stress_averaged_over_directions_N_per_m": 1.1, "outer_atoms_move_out_from_slab_middle_A": {"In": -0.14}}, "structure": {"cell": {"a": 4.589}, "sites": [["Ho", "1a", 0, 0, 0], ["In", "3c", 0, 0.5, 0.5]], "relaxed_in": "r²SCAN", "starting_structure": "a measured one from the Crystallography Open Database", "slab": {"atoms": 40, "thickness_A": 16.2, "surface_cell": {"a": 6.49, "b": 9.18, "gamma": 90.0}}}, "ground_state": {"method": "r²SCAN", "program": "our DFT code", "energy_above_hull_meV_per_atom": 0, "magnetic_order_without_4f_moments": "none"}, "notes_on_the_results": {"notes": ["Another cut of this face gives 0.92 J/m², as the mean of its two sides.", "The remaining notes are on the crystal's structure and ground state.", "Learned potentials relaxed some other structures of this formula and put them higher, and DFT didn't calculate them, so one may still be lower."]}, "run_times": {"this_property": ["The learned potential PET-OMat, first guess at the structure, which DFT may not use (4 atoms): 10 s on 4 vCPUs (AMD EPYC).", "The learned potential PET-OMat, screening and relaxations of candidate slabs, 3 runs (at most 112 atoms): from 32 s (1 face) to 58 s (9 faces) on 16 vCPUs, summing to 2.1 min.", "Our DFT code, r²SCAN relaxation in a fixed cell (24 atoms, 36 k-points, cell with vacuum, 5 steps): 41 s on 4 vCPUs (AMD EPYC 9R45).", "Our DFT code, r²SCAN single point (24 atoms, 81 k-points, cell with vacuum): 25 s on 16 vCPUs (AMD EPYC).", "Our DFT code, r²SCAN single point, 2 runs: 30 s (4 atoms, 2,025 k-points) and 88 s (8 atoms, 1,080 k-points) on 4 vCPUs (Intel Xeon).", "Our DFT code, r²SCAN relaxation in a fixed cell, 3 runs (cell with vacuum): from 14 s (12 atoms, 64 k-points, 4 steps) to 94 s (20 atoms, 48 k-points, 5 steps) on 16 vCPUs (Intel Xeon), summing to 3.0 min.", "Our DFT code, r²SCAN single point, 3 runs: from 13 s (4 atoms, 2,160 k-points) to 35 s (12 atoms, 144 k-points, cell with vacuum) on 4 vCPUs (Intel Xeon), summing to 78 s.", "Our DFT code, r²SCAN single point, 2 runs (cell with vacuum): 70 s (40 atoms, 54 k-points) and 79 s (20 atoms, 108 k-points) on 16 vCPUs (Intel Xeon).", "Together these used 2.4 vCPU-hours.", "These runs were for 4 cuts of its faces together."]}}